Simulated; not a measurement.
{"formula": "Y3RhIr2Zn3", "space_group": "P-62m", "property": "optical response and colour of a metal", "method": {"name": "r²SCAN", "program": "dft", "known_error": "In our tests on 21 metals, its reflectance near 633 nm missed the measured one by 4 percentage points in the median, but by 19 to 28 in copper, TiN and AuAl₂, and in an earlier test by 38 in VN."}, "notes": ["The spectrum is that of independent particles, without local fields or spin–orbit coupling. The free electrons' damping isn't calculated, but taken as 0.1 eV. The transitions between bands are smeared by 0.1 eV, and their lifetimes, which would smooth peaks and dips, are left out.", "A reflectance is a flat surface's at normal incidence, and the colour is that of its mirror reflection in daylight. They and ε are means over polarisations. The film is free-standing and has that mean ε, and the sunlight is AM1.5G. The sphere is far smaller than the wavelength, and a value for a range is a mean over photon energy. The dip is the lowest clear local minimum from 390 to 750 nm, and its place is only rough.", "The lowest plasmon is taken as the first energy at which ε₁ rises through zero with an ε₂ under 2, or under 5 if that zero is sharp. The strongest peak of energy loss can lie far higher. Over 8 eV ε₁ often grazes zero, so the plasmon can be many eV wide, and another zero could have counted. Its energy hasn't been tested against measurement."], "structure": {"cell": {"a": 7.076, "c": 3.905}, "sites": [["Y", "3f", 0.4075, 0, 0], ["Rh", "1a", 0, 0, 0], ["Ir", "2d", "1/3", "2/3", 0.5], ["Zn", "3g", 0.7548, 0, 0.5]], "relaxed_in": "r²SCAN", "starting_structure": "a calculated one from the Open Quantum Materials Database"}, "values": {"unscreened_plasma_energy_of_free_electrons_eV": 3.79, "least_unscreened_plasma_energy_over_polarisations_eV": 3.64, "polarisation_of_plasmon_and_onset": "along c", "lowest_plasmon_eV": 13.96, "interband_onset_eV": null, "reflectance_percent": {"450 nm": 58, "550 nm": 55, "633 nm": 56, "650 nm": 57}, "permittivity_at_633_nm": {"ε1": -2.0, "ε2": 21}, "dip_in_reflectance": {"wavelength_nm": 390, "reflectance_percent": 54}, "interband_ε2": {"0.5 eV": 48, "0.75 eV": 46, "1 eV": 32, "1.25 eV": 38, "1.5 eV": 38, "2 eV": 21, "3 eV": 14, "5 eV": 6.7}, "plasmonic_quality_−ε1/ε2_at_633_nm": 0.1, "colour_CIELAB": {"L*": 80, "a*": 1, "b*": -2, "C*": 2}, "sunlight_absorbed_by_an_opaque_piece_percent": 39, "daylight_through_a_10_nm_film_percent": 21, "width_of_hyperbolic_range_eV": 0.0, "absorption_of_a_small_sphere_in_water_um2_per_um3": {"400 to 700 nm": 14, "700 to 1350 nm": 4.2}, "mean_interband_ε2_from_800_to_2500_nm": 41}, "ground_state": {"method": "r²SCAN", "program": "dft", "energy_above_hull_meV_per_atom": 7, "magnetic_order": "none"}, "notes_on_the_results": {"notes": ["The free electrons' plasma energy is 3.79 eV (3.6 across c and 4.1 along c). The plasmon is given for light polarised along c, where the crystal conducts best. That polarisation's ε₁ first rises through zero at 1.00 eV, but with an ε₂ of 23 that is too damped to count as a plasmon. The lowest zero that is sharp, or has little loss, is the plasmon at 13.96 eV.", "Up to 8 eV, the mean ε₂ of the transitions between bands has local peaks of 43 at 1.4 eV and 7.2 at 5.3 eV. For light polarised along c, the ε₂ of the transitions between bands is already over 1 at 0.3 eV, the lowest energy that is looked at, so no onset is given. A clear window, in which it stays under 1 just above the plasmon, is looked for only where the plasmon lies under 5 eV.", "At 633 nm, by axis, ε is −3.4 + 21i across c and 0.67 + 20i along c. Depending on the polarisation, it reflects 58% across c and 54% along c, a contrast of 4 points.", "Between 0.5 and 5 eV, a small sphere of it in water absorbs with its most prominent peak at 4.65 eV, where its cross-section for each volume is 80 μm² per μm³ and ε is −1.8 + 5.6i for the polarisation that absorbs most. The sphere's plasmon needs ε₁ near −3.5 and a small ε₂.", "From 1.94 eV to 2.41 eV, ε₁ is negative for one polarisation and positive for another, and that is the widest of several such stretches. But to count as hyperbolic it has to be larger in size than ε₂ in both, and no such range is 0.05 eV wide. Within that stretch it comes nearest at 2.19 eV, where ε is −3.2 + 20i across c and 3.6 + 22i along c."]}, "run_times": {"this_property": ["r²SCAN single point with independent-particle optics (9 atoms, 396 k-points, 142 bands, k·p interpolation between the k-points): 97 s on 4 vCPUs (AMD EPYC)."]}}